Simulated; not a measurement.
{"formula": "La2Rh3AlSi4", "space_group": "P-4m2", "property": "optical response and colour of a metal", "method": {"name": "r²SCAN", "program": "dft", "known_error": "In our tests on 21 metals, its reflectance near 633 nm missed the measured one by 4 percentage points in the median, but by 19 to 28 in copper, TiN and AuAl₂, and in an earlier test by 38 in VN."}, "notes": ["The spectrum is that of independent particles, without local fields or spin–orbit coupling. The free electrons' damping isn't calculated, but taken as 0.1 eV. The transitions between bands are smeared by 0.1 eV, and their lifetimes, which would smooth peaks and dips, are left out.", "A reflectance is a flat surface's at normal incidence, and the colour is that of its mirror reflection in daylight. They and ε are means over polarisations. The film is free-standing and has that mean ε, and the sunlight is AM1.5G. The sphere is far smaller than the wavelength, and a value for a range is a mean over photon energy.", "r²SCAN misplaces the f levels of La, so the transitions from or to them are unreliable.", "The lowest plasmon is taken as the first energy at which ε₁ rises through zero with an ε₂ under 2, or under 5 if that zero is sharp. The strongest peak of energy loss can lie far higher. Over 8 eV ε₁ often grazes zero, so the plasmon can be many eV wide, and another zero could have counted. Its energy hasn't been tested against measurement."], "values": {"unscreened_plasma_energy_of_free_electrons_eV": 4.13, "least_unscreened_plasma_energy_over_polarisations_eV": 2.43, "polarisation_of_plasmon_and_onset": "across c", "lowest_plasmon_eV": 15.71, "interband_onset_eV": null, "reflectance_percent": {"450 nm": 44, "550 nm": 45, "633 nm": 45, "650 nm": 48}, "permittivity_at_633_nm": {"ε1": -0.69, "ε2": 11}, "interband_ε2": {"0.5 eV": 62, "0.75 eV": 39, "1 eV": 30, "1.25 eV": 27, "1.5 eV": 20, "2 eV": 11, "3 eV": 11, "5 eV": 9.0}, "plasmonic_quality_−ε1/ε2_at_633_nm": 0.06, "colour_CIELAB": {"L*": 73, "a*": -1, "b*": 2, "C*": 2}, "sunlight_absorbed_by_an_opaque_piece_percent": 44, "daylight_through_a_10_nm_film_percent": 34, "width_of_hyperbolic_range_eV": 0.0, "absorption_of_a_small_sphere_in_water_um2_per_um3": {"400 to 700 nm": 19, "700 to 1350 nm": 6.6}, "mean_interband_ε2_from_800_to_2500_nm": 33}, "structure": {"cell": {"a": 4.19, "c": 10.227}, "sites": [["La", "2g", 0, 0.5, 0.2579], ["Rh", "1a", 0, 0, 0], ["Rh", "2g", 0, 0.5, 0.619], ["Al", "1b", 0.5, 0.5, 0], ["Si", "1c", 0.5, 0.5, 0.5], ["Si", "1d", 0, 0, 0.5], ["Si", "2g", 0, 0.5, 0.8585]], "relaxed_in": "r²SCAN", "starting_structure": "a calculated one from the Alexandria database"}, "ground_state": {"method": "r²SCAN", "program": "dft", "energy_above_hull_meV_per_atom": 70, "magnetic_order": "none"}, "notes_on_the_results": {"notes": ["The free electrons' plasma energy is 4.13 eV (4.8 across c and 2.4 along c). The plasmon is given for light polarised across c, where the crystal conducts best. That polarisation's ε₁ first rises through zero at 1.93 eV, but with an ε₂ of 10 that is too damped to count as a plasmon. The lowest zero that is sharp, or has little loss, is the plasmon at 15.71 eV.", "For light polarised across c, the ε₂ of the transitions between bands is already over 1 at 0.3 eV, the lowest energy that is looked at, so no onset is given. A clear window, in which it stays under 1 just above the plasmon, is looked for only where the plasmon lies under 5 eV.", "At 633 nm, by axis, ε is 0.72 + 10i across c and −3.5 + 13i along c. Depending on the polarisation, it reflects 42% across c and 53% along c, a contrast of 11 points.", "The absorption of a small sphere of it in water has no strong, clear peak between 0.5 and 5 eV, but rises to 49 μm² per μm³ by 5 eV. The sphere's plasmon needs ε₁ near −3.5 and a small ε₂.", "From 0.73 eV to 1.22 eV, ε₁ is negative for one polarisation and positive for another, and that is the widest of several such stretches. But to count as hyperbolic it has to be larger in size than ε₂ in both, and no such range is 0.05 eV wide. Within that stretch it comes nearest at 1.00 eV, where ε is −22 + 28i across c and 14 + 37i along c."]}, "run_times": {"this_property": ["r²SCAN single point with independent-particle optics (10 atoms, 384 k-points, 192-point k-mesh for the optics, 141 bands, k·p interpolation between the k-points): 93 s on 4 vCPUs (AMD EPYC)."]}}